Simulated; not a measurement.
{"formula": "C2H6AlBr3Te", "space_group": "Pbcm", "property": "orbital make-up of the electronic states", "method": {"name": "r²SCAN+rVV10, with Löwdin's projections of the states", "program": "our DFT code", "known_error": "In our tests on 61 crystals, our DFT code and VASP agreed within 0.05 eV on a centre and 1 point on a share nine times in ten, but another choice of orbitals often changes a share by 10 to 60% of itself, and typically moves a centre by 0.1 eV, or by 0.3 for an early metal's d and 0.7 for a metal's p."}, "notes": ["Our DFT code projects the states on free atoms' orbitals, made orthogonal by Löwdin's method, and our own script averages over energy, so counts and shares are approximate.", "A shell's centre is the mean energy of the middle 80% of its filled states, over all its element's atoms, and its marks are the means around their 10% and 90% points. Its count includes its share of the bonds, so a formally empty shell has one too.", "The shares of the highest filled and the lowest empty state are means over any states that are degenerate with them. Those within 0.3 eV can differ, since a flatter band nearby can outweigh that state.", "The rest of the states lies in shells that aren't named, such as most elements' outer s, or in no orbital, as between the atoms.", "These states are calculated without spin–orbit coupling, which would split Br 4p and Te 5p.", "The remaining notes are on the crystal's structure and ground state.", "In a crystal of molecules, the gap in r²SCAN+rVV10 was typically 35 to 45% narrower than by G₀W₀ in our tests."], "structure": {"cell": {"a": 6.525, "b": 13.326, "c": 10.545}, "sites": [["Al", "4d", 0.0405, 0.0536, 0.25], ["C", "8e", 0.3461, 0.6464, 0.6046], ["H", "8e", 0.2685, 0.6434, 0.5135], ["H", "8e", 0.4311, 0.7161, 0.6161], ["H", "8e", 0.4442, 0.5813, 0.6173], ["Te", "4d", 0.1181, 0.8547, 0.25], ["Br", "4d", 0.3097, 0.5721, 0.25], ["Br", "8e", 0.1822, 0.1179, 0.0677]], "relaxed_in": "r²SCAN+rVV10", "starting_structure": "a measured one from the Crystallography Open Database"}, "values": {"filled_shells": {"Al 3p": {"electrons_per_atom": 1.6, "centre_eV": null, "lower_mark_eV": null, "upper_mark_eV": -1.7}, "C 2p": {"electrons_per_atom": 3.5, "centre_eV": -4.23, "lower_mark_eV": null, "upper_mark_eV": -2.1}, "H 1s": {"electrons_per_atom": 0.6, "centre_eV": -4.83, "lower_mark_eV": -8.8, "upper_mark_eV": -2.8}, "Te 5s": {"electrons_per_atom": 1.7, "centre_eV": -10.16, "lower_mark_eV": -13.5, "upper_mark_eV": -5.2}, "Te 5p": {"electrons_per_atom": 3.6, "centre_eV": -2.1, "lower_mark_eV": null, "upper_mark_eV": -0.3}, "Br 4p": {"electrons_per_atom": 5.4, "centre_eV": -1.62, "lower_mark_eV": -3.6, "upper_mark_eV": -0.7}}, "shares_within_0.3_eV_of_the_valence_band_top_percent": {"Br 4p": 45, "Te 5p": 45, "H 1s": 3, "Al 3p": 2, "C 2p": 2, "Te 5s": 1, "the rest": 2}, "shares_within_0.3_eV_of_the_conduction_band_bottom_percent": {"Te 5p": 35, "C 2p": 21, "Al 3p": 10, "Br 4p": 5, "H 1s": 2, "the rest": 27}, "shares_of_the_highest_filled_state_percent": {"Br 4p": 53, "Te 5p": 39, "H 1s": 2, "Al 3p": 2, "C 2p": 1, "Te 5s": 1, "the rest": 2}, "shares_of_the_lowest_empty_state_percent": {"Te 5p": 32, "C 2p": 18, "Al 3p": 10, "Br 4p": 6, "H 1s": 2, "the rest": 32}}, "ground_state": {"method": "r²SCAN+rVV10", "program": "our DFT code", "energy_above_hull_meV_per_atom": 56, "magnetic_order": "none"}, "notes_on_the_results": {"notes": ["Part of Al 3p lies far down, among the s bands, which pull its lower mark down to −14.0 eV, and can pull its centre too, which comes out at −5.93 eV, so neither is given as a value.", "Part of C 2p lies far down, among the s bands, which pull its lower mark down to −6.0 eV, so that isn't given as a value.", "Part of Te 5p lies far down, among the s bands, which pull its lower mark down to −6.4 eV, so that isn't given as a value.", "Energies are from the valence-band top, and states are counted down to −12 eV, or −17 for Al 3p, C 2p, Te 5s, Te 5p and Br 4p. A shell may have gaps between its marks, so its centre is a mean and needn't be a level. Weight in a distant band can pull a mark far out, and the centre too."]}, "run_times": {"this_property": ["Our DFT code, r²SCAN+rVV10 single point with density of states (52 atoms, 36 k-points, 270-point k-mesh for the density of states): 2.2 min on 16 vCPUs (Intel Xeon)."]}}